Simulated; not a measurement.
{"formula": "ScCuBeP2", "space_group": "P3m1", "property": "plasma frequency and Fermi velocity", "method": {"name": "r²SCAN", "program": "The DFT code and BoltzTraP2 26.3.1", "known_error": "In our tests on 28 metals, its plasma frequencies missed the measured ones by 13% in the median and were mostly too high, most of all in the magnets Fe and FeSn, at 1.7 and 2.6 times the measured."}, "notes": ["BoltzTraP2 interpolated the bands from 806 irreducible k-points. The sums over the Fermi surface are at 300 K, without spin–orbit coupling. The plasma frequency is Drude's, unscreened. All electrons are taken to have one mean free path λ, which isn't calculated. Correlations that make electrons heavier are left out."], "caution": "Some of these results are doubtful; see the notes after them.", "values": {"plasma_frequency_eV": 0.88, "rms_fermi_velocity_1e5_m_per_s": 2.89, "resistivity_times_mean_free_path_1e-16_ohm_m2": 191, "lowest_plasma_frequency_eV": 0.88, "highest_plasma_frequency_eV": 0.89, "resistivity_times_mean_free_path_along_best_axis_1e-16_ohm_m2": 185, "resistivity_times_mean_free_path_along_worst_axis_1e-16_ohm_m2": 195}, "structure": {"cell": {"a": 3.739, "c": 6.166}, "sites": [["Sc", "1a", 0, 0, 0], ["Cu", "1b", "1/3", "2/3", 0.3586], ["Be", "1c", "2/3", "1/3", 0.6105], ["P", "1b", "1/3", "2/3", 0.7313], ["P", "1c", "2/3", "1/3", 0.2424]], "relaxed_in": "r²SCAN", "starting_structure": "a calculated one from the Open Quantum Materials Database"}, "ground_state": {"method": "r²SCAN", "program": "dft", "energy_above_hull_meV_per_atom": 0, "magnetic_order": "none"}, "notes_on_the_results": {"notes": ["The plasma frequency is 0.88 eV in the ab plane and 0.89 along c, with a root mean square of 0.88. On their own k-mesh, these sums have 0.053 states per eV and atom at the Fermi level.", "The resistivity times λ is 195 × 10⁻¹⁶ Ω m² in the ab plane and 185 along c, with a harmonic mean of 191.", "In this method it has few carriers, whose number rests on a slight overlap of the bands, so these figures are only rough.", "The remaining notes are on the crystal's structure and ground state.", "The ground state's bands, in r²SCAN, touch or overlap only slightly, and that functional can close a real gap."]}, "run_times": {"this_property": ["r²SCAN single point with band energies, 4 runs (5 atoms, 756 k-points): from 20 s (bands at 127 k-points) to 24 s (bands at 316 k-points) on 4 vCPUs (Intel Xeon), summing to 88 s.", "r²SCAN single point with band energies (5 atoms, 756 k-points, bands at 806 k-points): 9 s on 16 vCPUs (Intel Xeon).", "BoltzTraP2, band interpolation and Boltzmann transport, 3 runs (5 atoms, 4 bands): from 3 s (127 irreducible k-points) to 7 s (806 irreducible k-points) on 4 vCPUs (Intel Xeon), summing to 13 s.", "Together these used 9.1 vCPU-minutes."]}}